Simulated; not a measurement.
{"formula": "Mg2SbN", "space_group": "P6_3/mmc", "property": "Mössbauer parameters", "of": {"nucleus": "121Sb"}, "method": {"name": "r²SCAN", "program": "dft", "known_error": "In our tests its isomer shifts missed 16 measured ones by 0.5 mm/s on average, and its quadrupole couplings missed 83 measured ones of various elements, three of them Sb's, by 10% in the median."}, "notes": ["The parameters are for atoms at rest. Velocities are for the γ ray of 37.13 keV. The coupling is eQVzz, for the ground level's tabulated quadrupole moment Q of −543 mb (Stone, IAEA, INDC(NDS)-0833, 2021).", "The isomer shift is against InSb, from the density at the nucleus by a straight line that is fitted to the measured shifts of 16 sites. In our tests that line put InSb itself at +0.47 mm/s, and not at zero. How well it ranks similar crystals hasn't been tested.", "Spin–orbit coupling is left out, which can move the gradients at and beside Sb. In our tests it moved some heavy elements' by next to nothing, and Bi's in Bi₂Se₃ by over half."], "values": {"sites": {"Sb": {"isomer_shift_mm_per_s": -2.12, "quadrupole_coupling_mm_per_s": 22.99, "Vzz_1e21_V_per_m2": -52.4, "asymmetry": 0, "Vzz_axis": "along c"}}}, "structure": {"cell": {"a": 3.248, "c": 14.603}, "sites": [["Mg", "4f", "1/3", "2/3", 0.5692], ["Sb", "2c", "1/3", "2/3", 0.25], ["N", "2a", 0, 0, 0]], "relaxed_in": "r²SCAN", "starting_structure": "a calculated one, made by putting other elements into a structure from the Materials Project or the Crystallography Open Database and relaxing it with the learned potential PET-OMat"}, "ground_state": {"method": "r²SCAN", "program": "dft", "energy_above_hull_meV_per_atom": 33, "magnetic_order": "none"}, "notes_on_the_results": {"notes": ["By Löwdin's projections, Sb's valence shell holds 1.85 s and 3.75 p electrons, of which the p orbital along the axis of Vzz holds 1.72 electrons, and the two across it 1.01 each on average. These counts move charge from anions to cations, so they compare only between sites with like neighbours, and to about 0.03 electron. In our tests such counts followed large changes of a gradient, but not always those of about 10%. In a few test crystals an s electron was worth about −19 mm/s of shift, and a p electron +1."]}, "run_times": {"this_property": ["r²SCAN single point with electric field gradients (8 atoms, 3,750 k-points): 9 s on 16 vCPUs (AMD EPYC).", "r²SCAN single point with electric field gradients (8 atoms, 2,000 k-points): 16 s on 4 vCPUs (AMD EPYC).", "r²SCAN single point (8 atoms, 900 k-points): 10 s on 4 vCPUs (AMD EPYC).", "Together these used 4.1 vCPU-minutes."]}}